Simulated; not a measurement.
{"formula": "AcCu2Al", "space_group": "R-3m", "property": "relaxed structure and formation energy", "method": {"name": "r²SCAN", "program": "dft", "known_error": "On alloys and other crystals with few anions or none in our tests, it missed measured formation enthalpies by 0.05 eV per atom and volumes by 1.5% on average."}, "notes": ["A learned potential took the relaxation's first steps, and DFT finished it. No distortion of lower symmetry was looked for, except any that an order of spins or orbitals brings, so the crystal may be unstable against one.", "The values with spin–orbit coupling rest on a further run, with no atom moved. All the others leave it out.", "The hull is built from a list of measured and predicted phases of these elements, in the same method. Most of those were relaxed by a learned potential and then loosely by DFT, which in a few left the potential's cell as it was.", "In our tests the cohesive energies of 22 transition metals missed by 0.4 eV per atom on average, and a compound carries its elements' errors in proportion.", "The states at the Fermi level are averaged over about 0.1 eV.", "The formation energy is relative to fcc Ac, fcc Cu and fcc Al.", "Our list of phases has no other structure of this formula, so none was compared.", "Actinium has no stable isotope, so this crystal is radioactive."], "structure": {"cell": {"a": 4.286, "c": 15.965}, "sites": [["Ac", "3a", 0, 0, 0], ["Cu", "6c", 0, 0, 0.193], ["Al", "3b", 0, 0, 0.5]], "relaxed_in": "r²SCAN", "before_relaxation": {"source": "a calculated one from the Alexandria database", "space_group": "R-3m", "cell": {"a": 4.315, "c": 15.92}, "sites": [["Ac", "3a", 0, 0, 0], ["Cu", "6c", 0, 0, 0.1945], ["Al", "3b", 0, 0, 0.5]]}}, "values": {"formation_energy_eV_per_atom": -0.324, "energy_above_hull_meV_per_atom": 0, "cohesive_energy_eV_per_atom": 4.05, "band_gap_eV": 0.0, "states_at_fermi_level_per_eV_per_atom": 0.58, "unenhanced_sommerfeld_coefficient_mJ_per_K2_per_mol_of_atoms": 1.37, "density_g_per_cm3": 7.47, "volume_Å3_per_atom": 21.17, "magnetic_order": "none", "formation_energy_with_spin_orbit_eV_per_atom": -0.328, "band_gap_with_spin_orbit_eV": 0.0, "states_at_fermi_level_with_spin_orbit_per_eV_per_atom": 0.59, "dimensions_of_bonding": 3, "is_polar": false, "nearest_neighbours_Å": {"Cu–Al": 2.51, "Ac–Cu": 3.08}, "neighbours": {"Ac": "8 Cu (2 at 3.08 and 6 at 3.34 Å) and 6 Al at 3.63 Å", "Cu": "3 Al at 2.51 Å, 3 Cu at 2.61 Å and 4 Ac (1 at 3.08 and 3 at 3.34 Å)", "Al": "6 Cu at 2.51 Å and 6 Ac at 3.63 Å [icosahedron]"}, "lowest_mixture_of_other_formulas": [{"formula": "AcCu3Al2", "space_group": "Cmcm", "share_of_atoms": 0.6, "formation_energy_eV_per_atom": -0.362, "structure_is_from": "Alexandria"}, {"formula": "AcCu2", "space_group": "P6/mmm", "share_of_atoms": 0.3, "formation_energy_eV_per_atom": -0.179, "structure_is_by_analogy": true}, {"formula": "AcAl", "space_group": "Cmcm", "share_of_atoms": 0.1, "formation_energy_eV_per_atom": -0.363, "structure_is_by_analogy": true}], "energy_above_that_mixture_meV_per_atom": -17}, "notes_on_the_results": {"notes": ["The relaxed crystal is itself among the listed phases, one from Alexandria.", "No lower state came from starting with parallel spins. The first, coarse run had moments, which died in the relaxation."]}, "run_times": {"relaxation_and_ground_state": ["The learned potential PET-MAD, first guess at the structure, which DFT may not use (4 atoms): 7 s on 4 vCPUs (AMD EPYC).", "r²SCAN single point, 4 runs (4 atoms): from 6 s (448 k-points, light settings) to 21 s (448 k-points, spin-polarised, light settings) on 4 vCPUs, summing to 51 s.", "r²SCAN relaxation (4 atoms, 500 k-points, spin-polarised, 6 steps): 2.4 min on 4 vCPUs (Intel Xeon).", "r²SCAN relaxation (4 atoms, 2,560 k-points, 5 steps): 20 s on 16 vCPUs (AMD EPYC).", "r²SCAN single point with band energies (4 atoms, 675 k-points, bands at 264 k-points): 13 s on 4 vCPUs (AMD EPYC).", "r²SCAN single point with density of states (4 atoms, 2,000 k-points): 22 s on 4 vCPUs (AMD EPYC).", "r²SCAN+SOC single point with density of states (4 atoms, 2,000 k-points): 79 s on 16 vCPUs (Intel Xeon).", "Together these used 42 vCPU-minutes."]}}